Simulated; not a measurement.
{"formula": "ScF3", "space_group": "Pm-3m", "property": "the elastic constants, and the bulk, shear and Young's moduli, in a hybrid", "method": {"name": "small strains in a hybrid, starting from the crystal as relaxed in HSEsol", "program": "dft", "run_in": "HSEsol", "as_run": ["The DFT code strained the relaxed crystal in HSEsol. Its stresses are corrected for a coarse k-mesh by runs of r²SCAN."], "in_general": "The crystal is strained slightly along each independent direction, in the hybrid that relaxed it and its own magnetic order. Each cell's atoms are relaxed on a coarse k-mesh, and r²SCAN's change of stress on a fine one corrects for that, except in a magnetic or correlated insulator, or where a strain nearly closes r²SCAN's gap. The moduli are Hill's means at 0 K. The DFT code relaxes the crystal and each strained cell's atoms, and gives the stresses. Our own scripts combine them and fit the constants."}, "notes": ["The DFT code strained the relaxed crystal in HSEsol. Its stresses are corrected for a coarse k-mesh by runs of r²SCAN."], "caution": "Some of these results are doubtful; see the notes after them.", "structure": {"cell": {"a": 4.003}, "sites": [["Sc", "1a", 0, 0, 0], ["F", "3d", 0.5, 0, 0]], "relaxed_in": "HSEsol", "starting_structure": "a measured one from the Crystallography Open Database"}, "values": {"bulk_modulus_in_GPa": 103, "shear_modulus_in_GPa": 45, "Young's_modulus_in_GPa": 118}, "notes_on_the_results": {"notes": ["Elastic constants in GPa (atoms relaxed under strains of about 1%): C₁₁ = 269, C₁₂ = 19.5, C₄₄ = 19.2.", "A polycrystal, by Hill's mean: bulk modulus 103 GPa, shear modulus 45.2 GPa, Young's modulus 118 GPa, Poisson's ratio 0.31. The crystal is so anisotropic that the mean is only a rough guide, since Reuss's and Voigt's bounds put the shear modulus between 29.0 and 61.3 GPa.", "Held at the hybrid's lattice and not its own, and with its atoms relaxed, r²SCAN gives a bulk modulus of 108 GPa and a shear modulus of 44.7 GPa."]}, "run_times": {"this_calculation": ["r²SCAN relaxation in a fixed cell for the elastic constants, 3 runs (4 atoms, 7×7×7 k-mesh, 1 step): 3 to 8 s each on 4 vCPUs, summing to 14 s.", "HSEsol relaxation in a fixed cell for the elastic constants, 2 runs (4 atoms, 54 k-points, 1 step): 4 s each on 16 vCPUs (AMD EPYC).", "r²SCAN single point for the elastic constants, 4 runs (4 atoms): from 2 s (54 k-points) to 4 s (7×7×7 k-mesh) on 4 vCPUs (Intel Xeon), summing to 11 s.", "Together these used 3.8 vCPU-minutes."]}}